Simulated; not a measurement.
{"formula": "Ga7AlAs8", "space_group": "F-43m", "property": "a dopant's or impurity's charge states, levels and formation energy", "of": {"defect": "C on As's site", "site": ["As", "16e", 0.3751, 0.3751, 0.3751]}, "series": ["Guests on As's site in Ga7AlAs8 (F-43m)", "C on As's site in different crystals"], "results": {"r²SCAN": {"method": {"name": "r²SCAN supercell at one k-point, searched from several starting structures in PBEsol, corrected for its size, and set against HSE06's band edges, with the energies of the states that are stable or nearly so from a larger supercell of 128 atoms at four k-points", "program": "VASP 6.6.1 for the supercells and the alignment of the band edges, and our DFT code for the host's permittivities, gap in HSE06 and competing phases, with our own scripts for the search, the relaxations and the size correction", "known_error": "As it's run here, 23 levels of single acceptors were 0.20 eV from measured ones on average, or 48% of their mean depth, and mostly too deep. It gave no value for 1 more, which may be the harder ones. The tests of the method as it's run here weren't blind: the calculation, and our rules for which values count, were refined after results on those cases had been seen, though nothing was fitted to them. With earlier builds and no larger supercell, a blind test missed our pass mark on 15 acceptors, whose depths were 0.20 eV from measured ones on average (75% of the mean depth), and mostly too large. Formation energies were checked only for 8 interstitial 3d metals in Si, and were 0.43 eV (16%) from measured ones on average, and mostly too low.", "formation_energies": "They are VASP's, all lowered by 0.01 eV, which is our DFT code's difference from it on single points at a charge of −1, each with its own elements. That is because VASP's PAW files here are lighter."}, "values": {"host_band_gap_in_HSE06_eV": 1.48, "stable_charges": [0, -1], "transition_levels": [{"charges": "0/-1", "rests_on": "a hydrogen-like model with r²SCAN's band mass", "above_valence_band_eV": 0.04, "below_conduction_band_eV": 1.45, "kind": "shallow acceptor"}], "formation_energy_with_fermi_level_at_valence_band_top_eV": {"0": 2.08, "-1": 2.11}, "formation_energy_with_fermi_level_in_mid_gap_eV": 1.37, "growth_for_these_energies": {"favours_the_defect": "most", "chemical_potentials_from_elements_at_0_K_eV": {"C": 0.0, "As": -0.86}, "in_equilibrium_with": ["elemental C", "solid Al₄C₃ from the Materials Project", "solid AlAs from the Materials Project"]}}, "bader_charges": {"method": "Bader's partition of r²SCAN's density in our DFT code, on VASP's structures and spins, in units of e. They are usually much smaller than formal charges.", "by_the_cell's_charge": {"−1": {"guest": -1.79, "atom_that_it_replaces": -1.11, "nearest_neighbours": [{"element": "Ga", "count": 3, "mean_charge": 0.92, "in_the_perfect_crystal": 0.77}, {"element": "Al", "count": 1, "mean_charge": 2.16, "in_the_perfect_crystal": 2.1}]}}}, "second_code": {"method": "Our DFT code repeated the stable states in r²SCAN as single points on VASP's structures and spins, with its own PAW files and its own energies of the elements. It then searched each for a lower electronic state, with the spin free and the atoms held. The structures, the band edges, any change in a larger supercell and any hydrogen-like estimate are taken from the first calculation, so those aren't checked.", "formation_energy_from_the_elements_in_mid_gap": {"VASP_eV": 2.24, "dft_eV": 2.23, "difference_as_percent": -0.4}, "search_by_charge": {"−1": "It found no state more than 0.05 eV lower."}}}, "HSE06": {"method": {"name": "HSE06 supercell at one k-point, with the atoms relaxed from where r²SCAN left them after a search in PBEsol, and corrected for its size, with r²SCAN's changes of energy in a larger supercell of 128 atoms at four k-points", "program": "Our DFT code, after the semilocal runs in VASP 6.6.1, with our own scripts for the search, the relaxations and the size correction", "known_error": "As it's run here, 22 levels of single acceptors were 0.12 eV from measured ones on average, or 29% of their mean depth. It gave no value for 2 more, which may be the harder ones. The tests of the method as it's run here weren't blind: the calculation, and our rules for which values count, were refined after results on those cases had been seen, though nothing was fitted to them."}, "values": {"host_band_gap_eV": 1.48, "stable_charges": [0, -1], "transition_levels": [{"charges": "0/-1", "rests_on": "a hydrogen-like model with r²SCAN's band mass", "above_valence_band_eV": 0.04, "below_conduction_band_eV": 1.45, "kind": "shallow acceptor"}]}}, "DD-RSH-CAM": {"method": {"name": "DD-RSH-CAM supercell at one k-point, with the atoms relaxed from where r²SCAN left them after a search in PBEsol, and corrected for its size, with r²SCAN's changes of energy in a larger supercell of 128 atoms at four k-points", "program": "Our DFT code, after the semilocal runs in VASP 6.6.1, with our own scripts for the search, the relaxations and the size correction", "known_error": "As it's run here, 20 levels of single acceptors were 0.53 eV from measured ones on average, or 122% of their mean depth, and mostly too deep. We count that as a miss. It gave no value for 4 more, which may be the harder ones. The tests of the method as it's run here weren't blind: the calculation, and our rules for which values count, were refined after results on those cases had been seen, though nothing was fitted to them."}, "values": {"host_band_gap_eV": 1.71, "stable_charges": [0, -1], "transition_levels": [{"charges": "0/-1", "rests_on": "a hydrogen-like model with r²SCAN's band mass", "above_valence_band_eV": 0.04, "below_conduction_band_eV": 1.67, "kind": "shallow acceptor"}]}}}, "agreement": "The functionals r²SCAN, HSE06 and DD-RSH-CAM agree that this defect can turn negative (an acceptor level), and that it is stable at a charge of 0 and −1. A level counts here however deep it is, and needn't dope the crystal. The one level that can be compared is (0/−1): r²SCAN, HSE06 and DD-RSH-CAM make it shallow by the same hydrogen-like model, and differ by 1% of the gap. These results aren't independent: the hybrids start from r²SCAN's structures and spins, or from each other's, and try no other charge, and r²SCAN takes HSE06's band edges.", "formation_energy_from_the_elements_in_mid_gap": {"about": "The guest comes from its element at 0 K, and any atom that it replaces returns to its own, so no compound limits their chemical potentials. The Fermi level is in the middle of HSE06's gap, and each method has its own lowest charge there. The elements have r²SCAN's structures and magnetic orders in each method, but for weak moments and moves worth under 0.05 eV, and any change that r²SCAN found in a larger supercell is added in each. Unless it's noted otherwise, the r²SCAN and rev-vdW-DF2 values are VASP's, shifted by our DFT code's difference from it on single points in r²SCAN. The HSE06 value comes from the same code and supercells as its levels, with no dispersion forces. The rev-vdW-DF2 value comes from single points in VASP on r²SCAN's structures and spins, at each charge within 0.5 eV of the lowest in r²SCAN. HSE06's and rev-vdW-DF2's formation energies haven't been checked against measurements.", "r²SCAN": {"program": "VASP, shifted towards our DFT code", "charge": -1, "energy_eV": 2.23}, "HSE06": {"program": "our DFT code", "charge": -1, "energy_eV": 2.35, "by_charge_with_fermi_level_at_valence_band_top_eV": {"−1": 3.09}}, "rev-vdW-DF2": {"program": "VASP, shifted towards our DFT code", "charge": -1, "energy_eV": 1.78}, "agreement": {"on_the_sign": "they agree", "spread_eV": 0.57, "spread_as_percent_of_the_mean_size": 27}}, "explaining_quantities": {"about": "These are for the first supercell, and the charges that came out stable, except those whose energy is only an estimate. Each functional relaxes from the last one's structure, and stops once it's predicted to gain under 8 meV more (16 in r²SCAN, after its first step), so distances may be a few hundredths of an Å off its own minimum, or still the last one's. One k-point can split bonds that should be equal, by as much as 6% for a soft centre in a narrow gap, and so a splitting of that size doesn't show a real distortion. A guest's move off its site may be false too. Orbitals are Kohn–Sham ones at the supercell's one k-point, which misses the band edges, and count from that functional's own valence-band top with no correction for the cell's charge, so they aren't transition levels. The nearest atoms needn't all be bonded.", "host_band_edges_on_r²SCAN's_structure_with_the_mean_potentials_aligned": {"r²SCAN": {"valence_band_top_eV": 0.0, "conduction_band_bottom_eV": 1.06}, "HSE06": {"valence_band_top_eV": -0.17, "conduction_band_bottom_eV": 1.31}}, "host_static_permittivity_in_r²SCAN_principal_values": [13.1, 13.1, 13.1], "r²SCAN": {"moments_and_shares": "within VASP's atomic spheres", "nearest_atoms_of_the_replaced_atom_Å": {"Al": [2.45], "Ga": [2.45, 2.45, 2.45]}, "by_charge": {"-1": {"no_atom_moved_in_this_functional": true, "nearest_atoms_Å": {"Al": [2.02], "Ga": [2.05, 2.05, 2.06]}, "guest_off_its_site_Å": 0.03, "largest_move_of_a_host_atom_Å": 0.41, "the_cell's_moment_μB": 0, "highest_filled_orbital": {"eV": -0.11, "percent_on_the_guest": 1}, "lowest_empty_orbital": {"eV": 1.59, "percent_on_the_guest": 1}}}}, "HSE06": {"moments_and_shares": "Hirshfeld's and Voronoi's, in our DFT code", "nearest_atoms_of_the_replaced_atom_Å": {"Al": [2.45], "Ga": [2.45, 2.45, 2.45]}, "by_charge": {"-1": {"nearest_atoms_Å": {"Al": [2.02], "Ga": [2.05, 2.05, 2.06]}, "guest_off_its_site_Å": 0.03, "largest_move_of_a_host_atom_Å": 0.41, "the_cell's_moment_μB": 0, "highest_filled_orbital": {"eV": -0.14, "percent_on_the_guest": 1}, "lowest_empty_orbital": {"eV": 2.01, "percent_on_the_guest": 2}}}}, "DD-RSH-CAM": {"moments_and_shares": "Hirshfeld's and Voronoi's, in our DFT code", "nearest_atoms_of_the_replaced_atom_Å": {"Al": [2.44], "Ga": [2.46, 2.46, 2.46]}, "by_charge": {"-1": {"no_atom_moved_in_this_functional": true, "nearest_atoms_Å": {"Al": [2.01], "Ga": [2.05, 2.05, 2.07]}, "guest_off_its_site_Å": 0.03, "largest_move_of_a_host_atom_Å": 0.41, "the_cell's_moment_μB": 0, "highest_filled_orbital": {"eV": -0.13, "percent_on_the_guest": 1}, "lowest_empty_orbital": {"eV": 2.12, "percent_on_the_guest": 2}}}}}, "structure": {"host": {"relaxed_in": "r²SCAN", "relaxed_by": "our DFT code", "cell": {"a": 11.34}, "sites": [["Ga", "4a", 0, 0, 0], ["Ga", "24g", 0.0002, 0.25, 0.25], ["Al", "4b", 0.5, 0.5, 0.5], ["As", "16e", 0.3751, 0.3751, 0.3751], ["As", "16e", 0.875, 0.875, 0.875]], "starting_structure": "an ordered model of a disordered alloy, made by putting other elements into a structure from the Materials Project or the Crystallography Open Database and relaxing it with the learned potential PET-OMat"}, "defect_in_r²SCAN": {"supercell_vectors_Å": [[0.0, 11.34, 0.0], [-11.34, 0.0, 0.0], [0.0, 0.0, 11.34]], "the_16_nearest_atoms_from_the_guest_by_charge_Å": {"-1": [["Al", 1.15, 1.15, 1.2], ["Ga", -1.2, 1.17, -1.18], ["Ga", 1.17, -1.2, -1.18], ["Ga", -1.2, -1.2, 1.18], ["As", 2.74, 2.74, 0.05], ["As", 0.0, 2.75, 2.77], ["As", 2.75, 0.0, 2.77], ["As", -0.05, 2.75, -2.77], ["As", 2.75, -0.05, -2.77], ["As", -2.79, 2.75, -0.02], ["As", 2.75, -2.79, -0.02], ["As", -2.78, -0.03, 2.77], ["As", -0.03, -2.78, 2.77], ["As", 0.01, -2.78, -2.77], ["As", -2.78, 0.01, -2.77], ["As", -2.79, -2.79, 0.03]]}}}, "notes": {"on all the methods": ["Charges from +1 to −1 were calculated, in a supercell of 64 atoms whose images lie 11.3 Å apart. There, at one mean-value k-point, away from Γ, VASP relaxed 31 defect structures with PBEsol, and then, with r²SCAN, the best at each charge that the defect held. A relaxation stops, often at its first step in the second functional, once it is predicted to gain under 4 meV more in the first or 8 meV in the second (16 after its first step), and that gain is counted. One that runs out of steps may have up to 50 meV left. The size correction (after Kumagai and Oba) uses a static permittivity of 13.1. Of the structures in PBEsol, 4 began from random distortions on the reported site, at a charge of −1. Where PBEsol left other forms near the best there, the lowest few were relaxed in r²SCAN too. That stage found no clearly lower state that is counted. Each of two sites of As had its own search through the charges. The numbers here are for the site As1, on which the defect costs least in r²SCAN, to within 0.05 eV, at a charge of −1.", "The levels on the other site are only for information, and are from r²SCAN's energies in the first supercell, counted from HSE06's valence-band top. On As2 it costs 0.21 eV more in mid-gap, and has (0/−1) shallow, about 0.036 eV from the valence-band top by a hydrogen-like model.", "Only the nearest neighbours are listed, so longer bonds may be left out.", "An element's sites are numbered in the order in which the structure lists them.", "Every value leaves out spin–orbit coupling, which in r²SCAN narrows the host's gap by 0.10 eV (10%).", "The host was relaxed with its symmetry kept. On a coarser k-mesh that both codes took, VASP's gap with the supercell's PAW files differs from our DFT code's in HSE06 by −0.015 eV (−1.0%), and in DD-RSH-CAM by −0.066 eV (−3.8%). The conduction-band bottom is set by our DFT code's gap, so depths below it from VASP's cells would change by as much against VASP's own.", "DD-RSH-CAM's share of exact exchange comes from the electronic permittivity in r²SCAN, and wasn't made self-consistent. Fitted to the screening in the random-phase approximation on r²SCAN's bands, its inverse range is 1.20 Å⁻¹.", "The search can still miss a lower structure. In 91 settled defects of a random sample, twelve further random starting structures at each charge that they held lowered the least energy at some Fermi level by over 0.1 eV in 11, in r²SCAN's first supercell. The median of those falls was 0.4 eV (17% of the gap), and the largest 1.9 eV. Counting unstable charges too, 27 of 424 states fell by over 0.1 eV. This record's values include no such further random structures.", "To scale any error here, 0.1 eV is 6.7% of this crystal's gap in HSE06. The tests and other runs of ours that the methods' notes cite mostly used earlier builds of the programs."], "on r²SCAN": ["Aligned by the mean electrostatic potential, HSE06's valence-band top lies 0.17 eV below r²SCAN's, and its conduction-band bottom 0.25 eV above r²SCAN's, whose gap is 1.06 eV with the supercell's settings. Unless it is said below, a deep level stays put while those edges move, so its depth changes by that edge's shift.", "With r²SCAN, VASP also relaxed the states that are stable or nearly so in a larger supercell, of 128 atoms whose images lie 16.0 Å apart, and corrected them likewise. That changed their energies by −0.06 eV at −1. In that cell they and the perfect crystal were last relaxed with four k-points in place of one, which by itself changed their energies by up to 0.01 eV. The results include those changes, while the structures are the first cell's. Any other charge takes the change of the nearest one that was repeated. Counting from the valence-band top, the first cell alone gave (0/−1) shallow, about 0.036 eV from the valence-band top by a hydrogen-like model.", "The level (0/−1) is shallow: no deeper state of its hole was found by a search that began in PBEsol, and a hydrogen-like model with a calculated band mass of 0.45 free-electron masses binds it by roughly 0.036 eV.", "At a charge of −1, it has 1 Al at 2.02 Å and 3 Ga at 2.05 Å, where As had 3 Ga at 2.45 Å and 1 Al at 2.45 Å.", "These energies put the crystal 2 meV per atom above its competing phases of other formulas, which is within the functional's error, so it is taken as level with them, which narrows the chemical potentials' range or fixes them.", "With the Fermi level at the valence-band top, the formation energy is 4.03 eV at a charge of +1. By these runs that charge is never stable, and in a larger cell the defect may not keep it.", "The chemical potentials rest on energies at 0 K in r²SCAN, by our DFT code, of the elements, the host and any competing phases, each relaxed within its symmetry and searched for lower magnetic states in small cells. Those phases were picked from lists of known and predicted crystals by earlier calculations and learned potentials' estimates, so one may have been missed. Unmeasured cells that seem to be only the host with a little of the guest weren't counted."], "on HSE06": ["Our DFT code then relaxed the perfect cell and three of the defect's structures in HSE06, on the same lattice. The perfect cell's atoms hardly moved. The valence-band top and the gap of 1.48 eV are HSE06's by our DFT code for the crystal's own cell, whose atoms were relaxed likewise, but on a k-mesh and with its symmetry kept. That hardly changed the gap.", "At each structure's end our DFT code searched for a lower electronic state, with the net spin free. The atoms were held in that search, so it can miss a state that is lower only once they have moved. For the states that count it found none more than 0.03 eV lower.", "With r²SCAN, VASP also relaxed the states that are stable or nearly so in a larger supercell, of 128 atoms whose images lie 16.0 Å apart, and corrected them likewise. That changed their energies by −0.06 eV at −1. In that cell they and the perfect crystal were last relaxed with four k-points in place of one, which by itself changed their energies by up to 0.01 eV. HSE06 wasn't run in that cell, and its energies at those charges are given the same changes. Any other charge takes the change of the nearest one that was repeated.", "As the Fermi level rises through the gap, the defect's charge goes from 0 to −1. (0/−1) is shallow: no deeper state of its hole was found, and a hydrogen-like model with a calculated band mass of 0.45 free-electron masses binds it by roughly 0.036 eV. No positive state was found to be stable in the gap.", "Counting from the valence-band top, the study from r²SCAN's energies, in the same gap, has (0/−1) shallow, about 0.036 eV from the valence-band top by a hydrogen-like model.", "At a charge of −1, it has 1 Al at 2.02 Å and 3 Ga at 2.05 Å, where As had 3 Ga at 2.45 Å and 1 Al at 2.45 Å.", "In HSE06 some of the charge is in a band at a charge of 0, so that state is left out.", "The defect's own relaxation in HSE06 gained 0.01 eV at +1 and 0.00 eV at −1.", "These further numbers aren't settled. A state at a charge of 0 isn't counted, since some of the charge is in a band. If it is counted, then by HSE06's own states, at +1, 0 and −1, (0/−1) lies 0.05 eV above the valence-band top. The energy of so spread a hole depends on the cell. At its one k-point, the perfect crystal's highest filled level lies 0.22 eV below the valence-band top, and the hole gains up to 0.09 eV by exchange with itself.", "A shallow level's depth isn't the hybrid's own, since the model takes the mass and permittivity that the study in r²SCAN used."], "on DD-RSH-CAM": ["Our DFT code then relaxed the perfect cell and three of the defect's structures in DD-RSH-CAM, on the same lattice. The perfect cell's atoms moved by up to 0.01 Å, which gained 0.00 eV, and the defect's structures were given the same moves beforehand. The valence-band top and the gap of 1.71 eV are DD-RSH-CAM's by our DFT code for the crystal's own cell, whose atoms were relaxed likewise, but on a k-mesh and with its symmetry kept. That hardly changed the gap. DD-RSH-CAM's share of exact exchange falls from 100% at short range to 9% at long range, which is the inverse of the crystal's electronic permittivity, and is half way between at 0.4 Å.", "At each structure's end our DFT code searched for a lower electronic state, with the net spin free. The atoms were held in that search, so it can miss a state that is lower only once they have moved. For the states that count it found none more than 0.03 eV lower.", "With r²SCAN, VASP also relaxed the states that are stable or nearly so in a larger supercell, of 128 atoms whose images lie 16.0 Å apart, and corrected them likewise. That changed their energies by −0.06 eV at −1. In that cell they and the perfect crystal were last relaxed with four k-points in place of one, which by itself changed their energies by up to 0.01 eV. DD-RSH-CAM wasn't run in that cell, and its energies at those charges are given the same changes. Any other charge takes the change of the nearest one that was repeated.", "As the Fermi level rises through the gap, the defect's charge goes from 0 to −1. (0/−1) is shallow: no deeper state of its hole was found, and a hydrogen-like model with a calculated band mass of 0.45 free-electron masses binds it by roughly 0.036 eV. No positive state was found to be stable in the gap.", "Counting from the valence-band top, the study from r²SCAN's energies, in HSE06's gap of 1.5 eV, has (0/−1) shallow, about 0.036 eV from the valence-band top by a hydrogen-like model.", "At a charge of −1, it has 1 Al at 2.01 Å and 3 Ga at 2.06 Å, where As had 1 Al at 2.44 Å and 3 Ga at 2.46 Å.", "In DD-RSH-CAM some of the charge is in a band at a charge of 0, so that state is left out.", "The defect's own relaxation in DD-RSH-CAM gained 0.01 eV at +1 and 0.00 eV at −1.", "These further numbers aren't settled. A state at a charge of 0 isn't counted, since some of the charge is in a band. If it is counted, then by DD-RSH-CAM's own states, at +1, 0 and −1, (0/−1) lies 0.12 eV above the valence-band top. The energy of so spread a hole depends on the cell. At its one k-point, the perfect crystal's highest filled level lies 0.22 eV below the valence-band top, and the hole gains up to 0.15 eV by exchange with itself.", "A shallow level's depth isn't the hybrid's own, since the model takes the mass and permittivity that the study in r²SCAN used."]}, "run_times": ["HSE06 single point, with a search for lower states, in our DFT code (64 atoms): 872 s on 8 vCPUs (Intel Xeon).", "HSE06 relaxation, with a search for lower states, in our DFT code, 4 runs (64 atoms): 283 to 566 s each on 8 vCPUs (AMD EPYC, Intel Xeon).", "HSE06 band edges of the host in our DFT code, 2 runs (16 atoms): 48 to 56 s each on 16 vCPUs (Intel Xeon).", "HSE06 relaxation of the host's own cell in our DFT code (16 atoms): 37 s on 16 vCPUs (Intel Xeon).", "DD-RSH-CAM single point, with a search for lower states, in our DFT code (64 atoms): 904 s on 8 vCPUs (Intel Xeon).", "DD-RSH-CAM relaxation, with a search for lower states, in our DFT code, 4 runs (64 atoms): 561 to 753 s each on 8 vCPUs (AMD EPYC, Intel Xeon).", "DD-RSH-CAM band edges of the host in our DFT code, 2 runs (16 atoms): 64 to 87 s each on 16 vCPUs (AMD EPYC, Intel Xeon).", "DD-RSH-CAM relaxation of the host's own cell in our DFT code (16 atoms): 61 s on 8 vCPUs (AMD EPYC).", "HSE06 single point of a reference in our DFT code, 2 runs (2 to 4 atoms): 16 to 54 s each on 8 vCPUs (AMD EPYC).", "r²SCAN single point, with a search for lower states, in our DFT code, 2 runs (64 atoms): 105 to 136 s each on 8 vCPUs (Intel Xeon).", "r²SCAN single point of a reference in our DFT code, 2 runs (2 to 4 atoms): 4 to 5 s each on 8 vCPUs (AMD EPYC)."]}